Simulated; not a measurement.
{"formula": "Co2PaO6", "space_group": "P-31m", "property": "magnetic ground state among collinear orders", "method": {"name": "r²SCAN+U (U = 2.3 eV on Co)", "program": "dft", "known_error": "On oxides and halides with a U in our tests, it told rightly whether a magnet has a net moment or is an antiferromagnet in 158 of 184, missed measured ordered moments by 0.3 μB on average, and gave an order to 10 of 11 that really have none."}, "notes": ["The moments are spins alone, and a site's is that within a sphere whose radius is about 0.4 of its atom's shortest bond.", "The values with spin–orbit coupling rest on a further run, with no atom moved and the spins started along c. All the others leave it out.", "Few compounds of Pa have been made, so a missing competing phase is likelier than usual."], "caution": "Some of these results are doubtful; see the notes after them.", "structure": {"cell": {"a": 4.839, "c": 4.751}, "sites": [["Co", "2c", "1/3", "2/3", 0], ["Pa", "1b", 0, 0, 0.5], ["O", "6k", 0.3595, 0, 0.2195]], "relaxed_in": "r²SCAN+U (U = 2.3 eV on Co)", "starting_structure": "a calculated one from the Alexandria database"}, "values": {"magnetic_order": "antiferromagnetic", "kind_of_order_is_decided_in_this_method": false, "net_moment_μB_per_formula_unit": 0.0, "site_moments_μB": {"Co": [0.29, -0.29], "O": [0.08, -0.08, 0.0]}, "with_spin_orbit": {"sizes_of_spin_moments_μB": {"Co": 0.29}}, "without_it_on_the_same_k_points": {"sizes_of_spin_moments_μB": {"Co": 0.29}}, "list_of_orders": [{"order": "parallel spins", "energy_meV_per_magnetic_atom": 0}, {"order": "the ground state's order (spins opposed in 1/3 of the Co–Co pairs at 2.80 Å, all at 4.74 Å and 2/3 at 5.59 Å)", "energy_meV_per_magnetic_atom": 0.9}, {"order": "spins opposed in 1/3 of the Co–Co pairs at 2.80 Å, all at 4.74 Å and all at 5.59 Å", "energy_meV_per_magnetic_atom": 2.1}, {"order": "spins opposed in 1/3 of the Co–Co pairs at 2.80 Å, none at 4.74 Å and all at 5.59 Å (0.2 μB on Co)", "energy_meV_per_magnetic_atom": 10.0}]}, "ground_state": {"method": "r²SCAN+U", "program": "dft", "energy_above_hull_meV_per_atom": 107}, "notes_on_the_results": {"notes": ["By their coarse meshes of k-points, the list's energies can be several meV off.", "The magnetic order is undecided, since the lowest states are too close to rank with confidence. One of them has a net moment of 1.0 μB per formula unit, and the values are for another. Spins are opposed in 1/3 of the Co–Co pairs at 2.79 Å.", "This is the lowest state found from 19 collinear starts. The list's distances and energies, per Co, are from rougher runs with fewer k-points, on the structure to which parallel spins first relaxed. With the two compared states relaxed and with the full k-points, this state lies 0.7 meV per Co below parallel spins. The list leaves out further states, from +11.9 up.", "Parallel spins gain 11.1 meV per Co on leaving the crystal's symmetry, under which the electrons share a degenerate level's orbitals equally. That comes from filling some of those orbitals rather than others, together with the distortion, and mostly from the filling if the atoms hardly move. The comparison of the orders allows for it.", "In its magnetic order, a distortion strains the crystal by up to 0.7% and shifts atoms by up to 0.03 Å, which is averaged out in the structure that is given. Before that averaging, Co has 6 O at 1.85 to 1.89 Å.", "The electrons with a U may settle in several states, and this is the lowest that a search found in this cell. A run that starts from free atoms' orbitals, with high parallel spins, ends instead in a metal with moments of 1.5 μB. That lies 89 meV per atom above the lowest state that a search of the orbitals finds, with both on a starting guess that a learned potential had relaxed and DFT hadn't.", "The ground state's band edges weren't searched for again with spin–orbit coupling, so its gap with that may be too wide.", "Where a spin is spread over several atoms, as here, the gap in r²SCAN+U was mostly from a tenth to nearly all of HSE06's in our tests."]}}